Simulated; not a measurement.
{"formula": "C12H12N6O4", "space_group": "P-1", "property": "spin–orbit splittings at the band edges", "method": {"name": "r²SCAN with spin–orbit coupling", "program": "dft", "known_error": "In our tests on 11 semiconductors with no atom heavier than tellurium, r²SCAN's split-off energies were typically 5% under the measured ones (in Carrier and Wei, arXiv:cond-mat/0403409), while its gaps are usually too narrow, and its spin splittings have had only one test against measurement (Sakano et al., arXiv:1205.3005)."}, "notes": ["The bands, and so the gap, were made self-consistent with spin–orbit coupling, with no atom moved.", "The crystal has an inversion, which with time reversal keeps every level twofold, so no band's spins are split.", "Coordinates of k are in the reciprocal axes of the conventional cell.", "The remaining notes are on the crystal's structure and ground state.", "In a crystal of molecules, the gap in r²SCAN+rVV10 was typically 35 to 45% narrower than by G₀W₀ in our tests."], "caution": "The crystal's structure or ground state is in some doubt; see the notes after the results.", "structure": {"cell": {"a": 4.965, "b": 5.474, "c": 12.131, "alpha": 86.59, "beta": 85.3, "gamma": 84.06}, "sites": [["C", "2i", 0.0387, 0.1645, 0.0795], ["C", "2i", 0.1577, 0.7747, 0.9948], ["C", "2i", 0.1966, 0.9382, 0.0748], ["C", "2i", 0.3301, 0.8047, 0.6383], ["C", "2i", 0.3644, 0.0303, 0.6984], ["C", "2i", 0.4054, 0.8611, 0.154], ["H", "2i", 0.0703, 0.2927, 0.1408], ["H", "2i", 0.1663, 0.8508, 0.5836], ["H", "2i", 0.1752, 0.0937, 0.7445], ["H", "2i", 0.2825, 0.6009, 0.9906], ["H", "2i", 0.2812, 0.6522, 0.6962], ["H", "2i", 0.4246, 0.1778, 0.6403], ["O", "2i", 0.428, 0.0336, 0.2259], ["O", "2i", 0.4587, 0.3366, 0.845], ["N", "2i", 0.121, 0.6083, 0.3837], ["N", "2i", 0.2749, 0.4452, 0.402], ["N", "2i", 0.4225, 0.2677, 0.4338]], "relaxed_in": "r²SCAN+rVV10", "starting_structure": "a measured one from the Crystallography Open Database"}, "values": {"r²SCAN_gap_without_the_coupling_eV": 3.19, "r²SCAN_gap_with_the_coupling_eV": 3.19, "valence_top_at": "near k = (0.17, 0.42, 0.5)", "conduction_bottom_at": "zone-boundary point k = (0.5, 0.5, 0)", "valence_spin_splitting_meV": 0, "valence_spin_splitting_coefficient_α_eV_Å": 0, "conduction_spin_splitting_meV": 0, "conduction_spin_splitting_coefficient_α_eV_Å": 0}, "ground_state": {"method": "r²SCAN+rVV10", "program": "dft", "energy_above_hull_meV_per_atom": 345, "magnetic_order": "none"}, "notes_on_the_results": {"notes": ["Without the coupling, neither edge is a threefold level that lies clear of the other bands, so no split-off energy is given.", "The remaining notes are on the crystal's structure and ground state.", "Its volume ends 9% smaller and its cell's a ends 6% shorter than in the measured structure from which it began. The calculation leaves out thermal and zero-point expansion."]}, "run_times": {"this_property": ["r²SCAN single point, 2 runs (34 atoms): 7 s (32 k-points) and 12 s (128 k-points) on 16 vCPUs (AMD EPYC).", "r²SCAN single point with band energies, 2 runs (34 atoms, 32 k-points): 9 s (bands at 46 k-points) and 17 s (bands at 136 k-points) on 16 vCPUs (AMD EPYC).", "r²SCAN+SOC single point with band energies (34 atoms, 32 k-points, with a search for the band edges over many further k-points): 22 s on 16 vCPUs (AMD EPYC).", "Together these used 18 vCPU-minutes."]}}